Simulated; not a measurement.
{"capacitor": "A film of polar (Pca2₁) Hf₀.₅Zr₀.₅O₂ (001), 8 cation planes thick, at the polar bulk's lattice, between N-ended TiN(111) electrodes, with 1/2 O added and 1/2 H added for each outermost cation at the top face", "model": "It's a periodic stack at 0 K, which starts as one domain with abrupt, coherent interfaces, though the search may move their outermost anions. One slab of the electrode joins the film's top to the next image's bottom, which shorts the capacitor. The cell's area is 79.2 Å², each plane has 6 of the film's cations, and the electrodes are strained onto it. The alloy is one ordered arrangement, with the same composition in every layer, so its gap can differ from a random alloy's. Unless a change is named, the film starts stoichiometric, with each face ending in half of a plane of O, one for each outermost cation. Polarisation is counted from the cubic fluorite's, with every O kept between its two planes of cations.", "method": "Plane-wave PAW DFT in VASP 6.6.1 at 520 eV, with 2 irreducible k-points, Gaussian smearing of 0.15 eV and no spin. For each face the learned potential PET-MAD proposed structures, from a basin-hopping search of the registry and the outermost atoms' places, at one orientation of the electrode. Where it found several low ones, they were ranked by three DFT steps each, in a film of 6 cation planes whose middle was held as in the bulk. The whole stack's atoms and its third cell vector were then relaxed in r²SCAN+rVV10, with PET-MAD proposing the steps. Every other method is a single point on that structure. A barrier is the distance from the Fermi level to the film's band edge, extrapolated to its outermost cations along the straight line of the electrostatic potential at its middle's atoms, whose slope is the field. In a polar (001) fluorite that line is fitted with a tail from each face, which falls to 31% a plane, so its field is the one that the middle would have without the faces' distortions. r²SCAN+rVV10's edges are those of a crystal that repeats the film's middle, on a Γ-centred mesh and without spin–orbit coupling. Each other method's edges are those, moved by its difference from r²SCAN+rVV10 in the bulk. r²SCAN+rVV10, PBEsol, LDA and RPBE, whose gaps are too small, are each self-consistent in the whole stack, as is TASK, whose gap is wider. The values with HSE06's edges keep r²SCAN+rVV10's potential and Fermi level in the stack. The polarisation is the Berry phase of the crystal that repeats the middle, and the displacement field adds the electrons' response to the film's field, by PBEsol's optical permittivity. A layer's offset is null where it lacks a fifth or more of the bulk's anions. A contact is a pair within 1.2 times the sum of its covalent radii, and isn't a bond where anions lie between two metals.", "known_errors": "These ideal interfaces miss our marks against measured ones, which are rough, oxidised and full of defects. Our 52 barriers with HSE06's edges are a mean of 0.6 eV (28%) off, counting three that we couldn't calculate as wholly wrong, and their changes between electrodes 0.47 eV (94%), with 71% of signs right. In GaN the Fermi level always came out too near the valence band, by up to 1.2 eV. In our own tests, HSE06 in the whole stack differed from its edges alone by a mean of 0.15 eV, and by up to 0.7 (25%). An electrode twice as thick moved two stacks' barriers by up to 0.07 eV (3%), and Quantum ESPRESSO matched VASP's PBEsol barriers to a mean of 0.01 eV (under 1%). The barriers' changes on switching also miss our mark. Eight are a mean of 0.7 eV (130%) from measured ones, which is worse than guessing no change. SrRuO₃'s screening length on BaTiO₃ is 2.1 and 3.4 times two measured ones. An electrode twice as thick moved two stacks' changes by 0.05 eV (14 and 10%). The four built-in voltages that we checked against measurements were a mean of 1.3 V (about 190%) off, and two had the wrong sign. These energies have no measured values to be checked against. Faces of nearly the same energy can have very different barriers, and the search can miss a lower one. Between HfO₂, Hf₀.₅Zr₀.₅O₂ and ZrO₂ on one electrode, beyond the usual shift between those films, 30% of the barriers differed by over 0.25 eV (14% of their mean), and the worst by 2.5 eV, which can reverse the change on switching. So such a difference may come from the face that was found, and not from the film or electrode.", "numerical_checks": {"polarised_upwards": "The relaxation took 8 DFT points, and left a largest force of 0.020 eV/Å. With the faces' tails fitted, r²SCAN+rVV10's voltage across the film, as the top's barrier less the bottom's, is 0.24 V, where a plain line gives 0.09. A single point with spin, repeated with a tighter tolerance as it hadn't settled, ended with no moment over 0.05 µB. A finer k-mesh moves PBEsol's barriers by up to 0.001 eV (0.0% of its gap), and the voltage across the film from 0.245 to 0.245 V (by 0%).", "polarised_downwards": "The relaxation took 6 DFT points, and left a largest force of 0.026 eV/Å. With the faces' tails fitted, r²SCAN+rVV10's voltage across the film, as the top's barrier less the bottom's, is -1.08 V, where a plain line gives -0.72. A single point with spin ended with no moment over 0.05 µB. A finer k-mesh moves PBEsol's barriers by up to 0.015 eV (0.4% of its gap), and the voltage across the film from -1.027 to -1.025 V (by 0%)."}, "doubts": ["Some of these results are doubtful; see the notes after them."], "the_film's_bulk": {"lattice": "stress-free", "atoms_in_its_cell": 12, "that_cell's_r²SCAN+rVV10_edges_A": [5.245, 5.035, 5.057], "angles_deg": [90.0, 90.0, 90.0], "gaps_eV": {"r²SCAN+rVV10": 4.59, "PBEsol": 4.03, "LDA": 3.97, "RPBE": 4.14, "TASK": 5.33, "HSE06": 5.75}, "the_polar_phase's_r²SCAN+rVV10_polarisation_across_the_film_uC_per_cm2": 54.7, "its_PBEsol_optical_permittivity": 5.22}, "the_electrodes": {"crystal": "rock-salt TiN", "face": "N-ended TiN(111)", "r²SCAN+rVV10_bulk_a_b_c_A": [4.222, 4.222, 4.222], "principal_strains_to_fit_the_film_percent": [1.4, 1.2], "atomic_planes": 11, "atoms_in_its_first_plane": {"N": 10}}, "on_switching": {"about": "Each polarity has its own lowest interfaces, so these include any change in their bonding or registry, which a real electrode may not follow. The effective screening length is ε₀ times the barrier's change over the displacement field's, and is negative where that bonding outweighs the imperfect screening.", "the_bottom_electrode": {"electron_barrier_with_the_polarisation_pointing_away_less_towards_it_eV": {"r²SCAN+rVV10": -2.25, "PBEsol": -2.09, "LDA": -2.08, "RPBE": -2.12, "TASK": -2.41, "the_methods_agree_in_sign": "yes", "PBEsol_on_a_finer_k-mesh": -2.07}, "r²SCAN+rVV10_effective_screening_length_A": -0.161}, "the_top_electrode": {"electron_barrier_with_the_polarisation_pointing_away_less_towards_it_eV": {"r²SCAN+rVV10": 0.93, "PBEsol": 0.82, "LDA": 0.83, "RPBE": 0.81, "TASK": 0.96, "the_methods_agree_in_sign": "yes", "PBEsol_on_a_finer_k-mesh": 0.8}, "r²SCAN+rVV10_effective_screening_length_A": 0.067}, "built-in_voltage_as_the_top's_electron_barrier_less_the_bottom's_interpolated_to_no_displacement_field_V": {"r²SCAN+rVV10": -0.37, "PBEsol": -0.34, "LDA": -0.34, "RPBE": -0.34, "TASK": -0.38, "the_methods_agree_in_sign": "yes"}, "mean_of_the_two_electron_barriers_upwards_less_downwards_eV": {"r²SCAN+rVV10": -1.59, "PBEsol": -1.45, "LDA": -1.45, "RPBE": -1.47, "TASK": -1.68, "the_methods_agree_in_sign": "yes"}, "energy_polarised_upwards_less_downwards_J_per_m2": {"r²SCAN+rVV10": 0.52, "PBEsol": 0.35, "LDA": 0.62, "RPBE": -0.45, "the_methods_agree_in_sign": "no", "PBEsol_on_a_finer_k-mesh": 0.34}, "r²SCAN+rVV10_voltage_on_the_top_electrode_that_would_make_both_equally_stable_to_first_order_V": -0.42}, "what_the_change_does": {"about": "These are against the same capacitor with no change. The changed face was searched afresh, so they include any change in its reconstruction or registry, which can outweigh a small change's own effect. The O comes from O₂ and the H comes from H₂ at 0 K, with no zero-point energy or correction of the molecule's binding.", "without_the_change": "It stays polar, with 126% of the bulk's polarisation across its middle.", "polarised_upwards": {"outcome": "It stays polar, with 104% of the bulk's polarisation across its middle.", "shift_of_the_top's_electron_barrier_eV": {"r²SCAN+rVV10": -1.89, "PBEsol": -1.74, "LDA": -1.74, "RPBE": -1.75, "TASK": -1.96, "the_methods_agree_in_sign": "yes"}, "energy_of_the_change_eV_for_each_OH_added": {"r²SCAN+rVV10": -3.19, "PBEsol": -2.9, "LDA": -2.91, "RPBE": -3.81, "the_methods_agree_in_sign": "yes", "PBEsol_on_a_finer_k-mesh": -2.93}}, "polarised_downwards": {"outcome": "It stays polar, with 117% of the bulk's polarisation across its middle.", "shift_of_the_top's_electron_barrier_eV": {"r²SCAN+rVV10": 0.56, "PBEsol": 0.52, "LDA": 0.52, "RPBE": 0.53, "TASK": 0.59, "the_methods_agree_in_sign": "yes"}, "energy_of_the_change_eV_for_each_OH_added": {"r²SCAN+rVV10": -4.04, "PBEsol": -3.48, "LDA": -3.94, "RPBE": -3.07, "the_methods_agree_in_sign": "yes", "PBEsol_on_a_finer_k-mesh": -3.5}}}, "polarised_upwards": {"outcome": "It stays polar, with 104% of the bulk's polarisation across its middle.", "between_the_outermost_cation_planes_A": 17.62, "barriers_at_the_bottom_and_top_eV": {"HSE06's edges on r²SCAN+rVV10's line-up": {"for_electrons": [2.55, 2.8], "for_holes": [3.21, 2.97]}, "r²SCAN+rVV10": {"for_electrons": [2.13, 2.37], "for_holes": [2.48, 2.24]}, "PBEsol": {"for_electrons": [1.87, 2.11], "for_holes": [2.17, 1.93]}, "LDA": {"for_electrons": [1.83, 2.07], "for_holes": [2.16, 1.92]}, "RPBE": {"for_electrons": [1.91, 2.18], "for_holes": [2.24, 1.98]}, "TASK": {"for_electrons": [2.52, 2.81], "for_holes": [2.82, 2.53]}, "PBEsol_on_a_finer_k-mesh": {"for_electrons": [1.87, 2.11], "for_holes": [2.17, 1.93]}}, "upward_field_in_the_film_MV_per_cm": {"r²SCAN+rVV10": 1.4, "PBEsol": 1.4, "LDA": 1.4, "RPBE": 1.5, "TASK": 1.6}, "r²SCAN+rVV10_in_the_middle": {"upward_polarisation_of_its_structure_at_no_field_uC_per_cm2": 56.8, "upward_displacement_field_uC_per_cm2": 57.4, "strain_across_the_film_percent": -0.1}, "r²SCAN+rVV10_cation_planes_from_the_bottom": {"height_A": [0.0, 2.53, 5.06, 7.59, 10.12, 12.64, 15.17, 17.62], "cations'_offset_above_their_layer's_anions_A": [null, 0.29, 0.3, 0.3, 0.3, 0.3, 0.32, 0.31], "that_offset_in_the_bulk_A": [0.29, 0.29, 0.29, 0.29, 0.29, 0.29, 0.29, 0.29], "states_at_the_Fermi_level_per_eV_and_cation": [0.0003, 1.7e-05, 1.2e-06, 1.1e-07, 2.7e-07, 2.9e-06, 3.9e-05, 0.00067], "cations'_mean_Bader_charge_e": [2.62, 2.67, 2.67, 2.67, 2.67, 2.67, 2.67, 2.63]}, "r²SCAN+rVV10_interfaces": {"bottom": {"outermost_cations_to_the_electrode's_first_plane_A": 3.6, "that_plane's_buckling_A": 0.23, "outermost_non-metals'_heights_beyond_those_cations_A": {"O": [1.14, 1.19, 1.23, 1.26, 1.27, 1.31]}, "contacts_from_the_film_to_the_electrode": [{"pair": "O–Ti", "per_nm2": 8.8, "shortest_and_mean_A": [1.96, 2.11]}, {"pair": "Hf–Ti", "per_nm2": 5.0, "shortest_and_mean_A": [3.13, 3.51]}, {"pair": "Zr–Ti", "per_nm2": 5.0, "shortest_and_mean_A": [3.28, 3.63]}], "Bader_charge_of_the_electrode's_nearer_half_e_per_nm2": 2.21, "outermost_non-metals'_mean_Bader_charges_e": {"O": -1.29}, "search": "PET-MAD relaxed 192 structures, and DFT tried 4. In J/m² over the chosen one they had 0.00, 0.02, 0.00, 0.10 in r²SCAN+rVV10, roughly, and 0.00, 0.04, 0.07, 0.11 on PET-MAD."}, "top": {"outermost_cations_to_the_electrode's_first_plane_A": 3.59, "that_plane's_buckling_A": 0.34, "outermost_non-metals'_heights_beyond_those_cations_A": {"H": [2.6, 2.65, 3.18], "O": [0.02, 0.5, 0.53, 0.57, 0.84, 0.96, 1.14, 1.19, 1.28]}, "contacts_from_the_film_to_the_electrode": [{"pair": "H–N", "per_nm2": 3.8, "shortest_and_mean_A": [1.02, 1.03]}, {"pair": "O–Ti", "per_nm2": 6.3, "shortest_and_mean_A": [1.82, 1.97]}, {"pair": "Hf–Ti", "per_nm2": 5.0, "shortest_and_mean_A": [3.19, 3.49]}, {"pair": "Zr–Ti", "per_nm2": 5.0, "shortest_and_mean_A": [3.22, 3.55]}], "Bader_charge_of_the_electrode's_nearer_half_e_per_nm2": 0.67, "outermost_non-metals'_mean_Bader_charges_e": {"H": 0.45, "O": -1.28}, "search": "PET-MAD relaxed 192 structures, and DFT tried 4. In J/m² over the chosen one they had 0.00, 0.00, 0.01, 0.07 in r²SCAN+rVV10, roughly, and 0.00, 0.01, 0.01, 0.05 on PET-MAD."}}, "r²SCAN+rVV10_structure": {"formula": "O99Hf24Zr24H3N60Ti50", "cell_A": [[5.245, 0.0, 0.0], [0.005, 15.105, 0.0], [0.999, -5.029, 36.612]], "only_these_atoms_are_printed": "those from 0.7 Å inside the outermost cations' planes to 3.7 Å outside", "atoms_x_y_z_A": "N 3.00 3.97 -3.69; N 0.31 8.56 -3.66; N 2.93 7.01 -3.65; N 0.38 2.37 -3.61; N 2.99 13.13 -3.60; N 0.35 14.53 -3.56; N 0.33 5.50 -3.52; N 3.01 1.03 -3.50; N 0.36 11.55 -3.50; Ti 4.83 3.89 -2.85; Ti 2.15 14.58 -2.82; Ti 4.70 13.01 -2.69; O 3.51 14.36 -1.31; O 0.93 13.80 -1.27; O 3.89 11.81 -1.26; O 1.03 3.90 -1.23; O 3.79 3.91 -1.19; O 3.50 8.92 -1.14; Hf 4.59 10.31 -0.12; Zr 2.45 12.81 -0.08; Zr 2.43 2.87 -0.05; Hf 5.00 15.04 0.03; Hf 5.13 4.90 0.10; Zr 2.58 7.75 0.11; O 0.70 6.72 0.51; O 0.68 1.67 0.58; O 3.31 1.09 0.64; O 0.71 11.71 0.65; Hf 0.01 12.62 17.57; Hf 0.29 2.53 17.61; Zr 2.80 5.10 17.62; Zr 2.60 10.30 17.63; Zr 2.87 15.07 17.64; Hf 0.21 7.65 17.64; O 2.03 6.88 17.64; O 4.56 5.94 18.12; O 1.85 12.08 18.15; O 4.40 10.96 18.19; O 4.01 1.50 18.46; O 1.25 0.81 18.58; O 4.28 14.02 18.76; O 1.53 3.73 18.81; O 1.27 9.15 18.90; Ti 5.10 0.37 19.92; H 0.01 11.42 20.21; H 3.13 12.65 20.27; Ti 1.37 3.53 20.67; Ti 1.29 9.43 20.70; H 2.43 0.56 20.80; N 0.37 1.94 20.99; N 3.41 0.47 21.08; N 0.38 11.13 21.13; N 0.39 14.07 21.18; N 3.11 9.54 21.21; N 0.38 7.92 21.27; N 3.06 12.58 21.29; N 3.14 3.47 21.29; N 0.43 5.03 21.29"}}, "polarised_downwards": {"outcome": "It stays polar, with 117% of the bulk's polarisation across its middle.", "between_the_outermost_cation_planes_A": 17.48, "barriers_at_the_bottom_and_top_eV": {"HSE06's edges on r²SCAN+rVV10's line-up": {"for_electrons": [4.81, 3.73], "for_holes": [1.01, 2.09]}, "r²SCAN+rVV10": {"for_electrons": [4.38, 3.31], "for_holes": [0.28, 1.36]}, "PBEsol": {"for_electrons": [3.96, 2.93], "for_holes": [0.14, 1.16]}, "LDA": {"for_electrons": [3.91, 2.9], "for_holes": [0.13, 1.15]}, "RPBE": {"for_electrons": [4.03, 2.99], "for_holes": [0.17, 1.22]}, "TASK": {"for_electrons": [4.93, 3.77], "for_holes": [0.46, 1.62]}, "PBEsol_on_a_finer_k-mesh": {"for_electrons": [3.94, 2.92], "for_holes": [0.15, 1.18]}}, "upward_field_in_the_film_MV_per_cm": {"r²SCAN+rVV10": -6.2, "PBEsol": -5.9, "LDA": -5.8, "RPBE": -6.0, "TASK": -6.6}, "r²SCAN+rVV10_in_the_middle": {"upward_polarisation_of_its_structure_at_no_field_uC_per_cm2": -63.8, "upward_displacement_field_uC_per_cm2": -66.7, "strain_across_the_film_percent": -0.6}, "r²SCAN+rVV10_cation_planes_from_the_bottom": {"height_A": [0.0, 2.32, 4.78, 7.28, 9.8, 12.32, 14.85, 17.48], "cations'_offset_above_their_layer's_anions_A": [null, -0.38, -0.36, -0.34, -0.33, -0.32, -0.36, -0.16], "that_offset_in_the_bulk_A": [-0.29, -0.29, -0.29, -0.29, -0.29, -0.29, -0.29, -0.29], "states_at_the_Fermi_level_per_eV_and_cation": [0.0025, 0.00027, 2.8e-05, 3.9e-06, 5.6e-07, 4.5e-07, 6e-06, 9.2e-05], "nearest_phase_of_each_pair_of_neighbouring_layers": ["polar downwards, but distorted", "polar downwards", "polar downwards", "polar downwards", "polar downwards", "polar downwards", "polar downwards"], "cations'_mean_Bader_charge_e": [2.6, 2.67, 2.67, 2.67, 2.67, 2.67, 2.66, 2.66]}, "r²SCAN+rVV10_interfaces": {"bottom": {"outermost_cations_to_the_electrode's_first_plane_A": 2.17, "that_plane's_buckling_A": 0.14, "outermost_non-metals'_heights_beyond_those_cations_A": {"O": [-0.1, -0.09, -0.08, -0.05, -0.01, 0.57]}, "contacts_from_the_film_to_the_electrode": [{"pair": "O–Ti", "per_nm2": 1.3, "shortest_and_mean_A": [1.97, 1.97]}, {"pair": "Hf–N", "per_nm2": 5.0, "shortest_and_mean_A": [2.29, 2.5]}, {"pair": "Zr–N", "per_nm2": 7.6, "shortest_and_mean_A": [2.3, 2.61]}, {"pair": "Zr–Ti", "per_nm2": 11.4, "shortest_and_mean_A": [3.12, 3.52]}, {"pair": "Hf–Ti", "per_nm2": 11.4, "shortest_and_mean_A": [3.26, 3.56]}], "the_film_is_reconstructed_here": "Its atoms under the outermost cations lie up to 0.6 Å from the bulk's sites.", "Bader_charge_of_the_electrode's_nearer_half_e_per_nm2": -2.98, "outermost_non-metals'_mean_Bader_charges_e": {"O": -1.26}, "search": "PET-MAD relaxed 192 structures, and DFT tried 4. In J/m² over the chosen one they had 0.00, 0.02, 0.03, 0.18 in r²SCAN+rVV10, roughly, and 0.00, 0.01, 0.03, 0.10 on PET-MAD."}, "top": {"outermost_cations_to_the_electrode's_first_plane_A": 3.57, "that_plane's_buckling_A": 0.44, "outermost_non-metals'_heights_beyond_those_cations_A": {"H": [2.05, 2.6, 2.73], "O": [1.12, 1.29, 1.3, 1.31, 1.33, 1.35, 1.35, 1.36, 1.42]}, "contacts_from_the_film_to_the_electrode": [{"pair": "H–N", "per_nm2": 2.5, "shortest_and_mean_A": [1.04, 1.04]}, {"pair": "O–Ti", "per_nm2": 18.9, "shortest_and_mean_A": [1.84, 2.07]}, {"pair": "H–Ti", "per_nm2": 1.3, "shortest_and_mean_A": [2.21, 2.21]}, {"pair": "Hf–Ti", "per_nm2": 7.6, "shortest_and_mean_A": [3.13, 3.29]}, {"pair": "Zr–Ti", "per_nm2": 11.4, "shortest_and_mean_A": [3.31, 3.67]}], "bonds_between_non-metals": [{"pair": "O–H", "per_nm2": 1.3, "shortest_and_mean_A": [0.98, 0.98]}], "the_film_is_reconstructed_here": "Its atoms under the outermost cations lie up to 1.6 Å from the bulk's sites.", "Bader_charge_of_the_electrode's_nearer_half_e_per_nm2": 5.21, "outermost_non-metals'_mean_Bader_charges_e": {"H": 0.48, "O": -1.3}, "search": "PET-MAD relaxed 192 structures, and DFT tried 4. In J/m² over the chosen one they had 0.14, 0.12, 0.00, 0.27 in r²SCAN+rVV10, roughly, and -0.05, -0.01, 0.00, 0.02 on PET-MAD."}}, "r²SCAN+rVV10_structure": {"formula": "O99Hf24Zr24H3N60Ti50", "cell_A": [[5.245, 0.0, 0.0], [0.005, 15.105, 0.0], [-1.198, 2.586, 35.104]], "only_these_atoms_are_printed": "those from 0.7 Å inside the outermost cations' planes to 3.7 Å outside", "atoms_x_y_z_A": "Ti 3.61 5.81 -3.14; Ti 3.51 2.77 -3.11; Ti 1.01 7.32 -3.09; Ti 0.96 1.26 -3.09; Ti 0.94 10.33 -3.07; Ti 3.59 11.83 -3.05; Ti 3.67 14.86 -3.04; Ti 1.04 13.33 -3.04; Ti 3.61 8.82 -3.04; Ti 0.87 4.33 -2.53; N 1.79 2.67 -2.24; N 1.86 8.87 -2.23; N 4.22 4.30 -2.22; N 1.93 14.85 -2.20; N 4.54 13.30 -2.19; N 4.39 10.34 -2.17; N 4.55 7.32 -2.15; N 1.82 11.79 -2.12; N 1.93 5.92 -2.10; N 4.46 1.28 -2.09; O 0.71 4.26 -0.57; Zr 2.43 10.10 -0.08; Hf 5.03 2.51 -0.05; Zr 2.55 5.06 0.00; O 3.16 3.18 0.01; Zr 2.41 0.02 0.03; Hf 5.02 12.72 0.04; Hf 5.06 7.66 0.05; O 0.54 9.48 0.05; O 3.10 13.30 0.08; O 0.50 14.54 0.09; O 3.15 8.26 0.10; Hf 0.21 5.27 17.32; Hf 5.03 10.14 17.38; Zr 2.70 2.66 17.39; Hf 0.08 0.30 17.46; Zr 2.78 7.47 17.65; Zr 3.03 12.95 17.66; O 1.47 9.14 18.23; O 3.78 5.75 18.59; O 1.61 1.17 18.77; O 4.20 8.61 18.78; O 4.22 1.96 18.79; O 3.93 14.49 18.81; O 1.43 12.49 18.83; O 1.20 6.53 18.83; O 4.23 11.32 18.84; O 1.08 3.91 18.90; H 3.51 5.66 19.52; Ti 0.62 8.28 20.03; H 4.27 3.87 20.08; Ti 3.37 0.74 20.08; Ti 0.72 2.32 20.08; Ti 3.44 9.88 20.17; H 1.99 13.86 20.21; Ti 0.60 11.68 20.26; Ti 0.86 5.36 20.37; N 2.43 8.32 20.84; N 5.15 9.88 20.85; N 4.84 3.86 20.95; N 5.01 6.85 21.02; N 2.36 2.33 21.04; N 2.42 11.36 21.04; N 4.98 0.86 21.06; N 2.30 14.33 21.08"}}, "notes_on_the_results": {"doubts": ["With the film polarised upwards, the bottom electrode's plane 2, counted from the film, rearranged, with atoms 0.7 Å (rms) from its crystal's sites.", "With the film polarised upwards, the top electrode's plane 2, counted from the film, rearranged, with atoms 0.9 Å (rms) from its crystal's sites.", "With the film polarised downwards, the top electrode's plane 2, counted from the film, rearranged, with atoms 0.9 Å (rms) from its crystal's sites.", "In the capacitor that it's compared with, the bottom electrode's plane 2, counted from the film, rearranged, with atoms 0.8 Å (rms) from its crystal's sites."]}, "run_times": ["r²SCAN+rVV10 relaxation of the film's bulk crystal in VASP (12 atoms): 974 s on 32 vCPUs (AMD EPYC).", "r²SCAN+rVV10, PBEsol, LDA, RPBE, TASK band edges of the film's bulk crystal in VASP (12 atoms): 110 s on 32 vCPUs (AMD EPYC).", "HSE06 band edges of the film's bulk crystal in VASP (12 atoms): 2,856 s on 32 vCPUs (AMD EPYC).", "r²SCAN+rVV10 Berry phases and PBEsol optical permittivity of the film's bulk crystal in VASP (12 atoms): 1,084 s on 32 vCPUs (AMD EPYC).", "r²SCAN+rVV10 relaxation of an electrode's bulk crystal in VASP (8 atoms): 752 s on 16 vCPUs (AMD EPYC).", "r²SCAN+rVV10 relaxation and single points of a molecule in VASP, 2 runs (2 atoms): 117 to 313 s each on 16 vCPUs (AMD EPYC).", "search for an interface's structure with the learned potential PET-MAD, 4 runs (182 to 188 atoms): 984 to 1,733 s each on 32 vCPUs (AMD EPYC).", "first relaxation of a capacitor with the learned potential PET-MAD, 18 runs (218 to 260 atoms): 14 to 29 s each on 8 vCPUs (AMD EPYC, Intel Xeon).", "r²SCAN+rVV10 relaxation of a capacitor in VASP, with steps from PET-MAD, 19 runs (218 to 260 atoms): 4,565 to 15,952 s each on 32 vCPUs (AMD EPYC, Intel Xeon).", "r²SCAN+rVV10 single point of a capacitor in VASP, with Bader charges by critic2, 3 runs (254 to 260 atoms): 3,697 to 4,097 s each on 32 vCPUs (AMD EPYC).", "PBEsol, LDA, RPBE single points of a capacitor in VASP, 3 runs (254 to 260 atoms): 3,929 to 5,488 s each on 32 vCPUs (AMD EPYC, Intel Xeon).", "PBEsol single point of a capacitor in VASP, 3 runs (254 to 260 atoms): 4,728 to 5,670 s each on 32 vCPUs (AMD EPYC, Intel Xeon).", "r²SCAN+rVV10 single point of a capacitor with spin in VASP, 3 runs (254 to 260 atoms): 4,605 to 17,125 s each on 32 vCPUs (AMD EPYC, Intel Xeon).", "tighter r²SCAN+rVV10 single point of a capacitor with spin in VASP (260 atoms): 9,177 s on 32 vCPUs (Intel Xeon).", "TASK single point of a capacitor in VASP, 3 runs (254 to 260 atoms): 3,760 to 4,922 s each on 32 vCPUs (AMD EPYC, Intel Xeon).", "r²SCAN+rVV10 band edges and Berry phase of a crystal that repeats the film's middle in VASP, 3 runs (12 atoms): 82 to 91 s each on 32 vCPUs (AMD EPYC, Intel Xeon)."]}